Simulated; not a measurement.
{"formula": "La3Pd4Ge4", "space_group": "Immm", "property": "surface energy and work function", "of": {"face": "(0 1 0)", "termination": "La3Pd4Ge4, with La3Pd4Ge4 at 2.20 Å beneath it as cut"}, "method": {"name": "r²SCAN on a slab", "program": "dft", "known_error": "In our r²SCAN tests, work functions were 0.2 eV too low on average and up to 0.7 (37 faces of 16 crystals), and five elements' mean surface energies within 21% of measurement; compounds' are untested."}, "notes": ["The surface stress is rough: in our test on one face of a metal, it went from 0.8 to 1.9 N/m with the mesh and the thickness.", "The cut breaks 15.0 La–Ge (3.30 to 3.31 Å), 11.2 La–Pd (3.32 to 3.37 Å), 7.5 Pd–Ge (2.50 to 2.58 Å) and 3.7 Pd–Pd (3.06 Å) bonds per nm², for the two new faces together.", "The slab is bare and stoichiometric. A learned potential (PET-OMat) chose its cut and starting positions, from which r²SCAN relaxed it. A reconstruction may have been missed, and no other thickness was tried."], "structure": {"cell": {"a": 4.252, "b": 4.399, "c": 25.158}, "sites": [["La", "2a", 0, 0, 0], ["La", "4j", 0.5, 0, 0.3518], ["Pd", "4i", 0, 0, 0.2495], ["Pd", "4j", 0.5, 0, 0.0975], ["Ge", "4i", 0, 0, 0.45], ["Ge", "4j", 0.5, 0, 0.1971]], "relaxed_in": "r²SCAN", "starting_structure": "a calculated one from the Materials Project", "slab": {"atoms": 55, "thickness_A": 11.0, "surface_cell": {"a": 4.25, "b": 25.16, "gamma": 90.0}}}, "values": {"surface_energy_J_per_m2": 1.26, "work_function_eV": 3.71, "tensile_surface_stress_averaged_over_directions_N_per_m": 0.9, "outer_atoms_move_out_from_slab_middle_A": {"La": {"least": -0.31, "greatest": -0.12}, "Pd": -0.23, "Ge": 0.11}}, "ground_state": {"method": "r²SCAN", "program": "dft", "energy_above_hull_meV_per_atom": 0, "magnetic_order": "none"}, "run_times": {"this_property": ["The learned potential PET-OMat, first guess at the structure, which DFT may not use (11 atoms): 15 s on 4 vCPUs (AMD EPYC).", "The learned potential PET-OMat, screening and relaxations of candidate slabs, 3 runs (at most 112 atoms): from 51 s (1 face) to 5.7 min (15 faces) on 16 vCPUs (AMD EPYC), summing to 7.5 min.", "r²SCAN relaxation in a fixed cell, 3 runs (18 k-points, cell with vacuum): from 1.9 min to 2.6 min (both of those: 55 atoms, 5 steps) on 16 vCPUs (AMD EPYC), summing to 6.7 min.", "r²SCAN single point, 6 runs: from 45 s (11 atoms, 1,170 k-points) to 2.2 min (55 atoms, 39 k-points, cell with vacuum) on 16 vCPUs (AMD EPYC), summing to 9.3 min.", "Together these used 6.3 vCPU-hours.", "These runs were for 3 cuts of its faces together."]}}